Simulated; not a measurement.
{"formula": "Ba2Rh3AgBi4", "space_group": "P-4m2", "property": "relaxed structure and formation energy", "method": {"name": "r²SCAN+rVV10", "program": "dft"}, "notes": ["A learned potential took the relaxation's first steps, and DFT finished it. No distortion of lower symmetry was looked for, except any that an order of spins or orbitals brings, so the crystal may be unstable against one.", "The values with spin–orbit coupling rest on a further run, with no atom moved. All the others leave it out. In our tests on four compounds of Pb, formation energies lay 0.12 eV per atom below measured enthalpies on average without the coupling, and 0.03 below with it.", "The hull is built from a list of measured and predicted phases of these elements, in the same method. Most of those were relaxed by a learned potential and then loosely by DFT, which in a few left the potential's cell as it was.", "In our tests the cohesive energies of 22 transition metals missed by 0.4 eV per atom on average, and a compound carries its elements' errors in proportion.", "Without spin–orbit coupling, which lowers free atoms of Tl, Pb, Bi and Po, the cohesive energy is too high.", "The states at the Fermi level are averaged over about 0.1 eV.", "A label such as Rh1 counts that element's sites, in the structure's order.", "The formation energy is relative to bcc Ba, fcc Rh, fcc Ag and rhombohedral Bi.", "Our list of phases has no other structure of this formula, so none was compared."], "structure": {"cell": {"a": 4.879, "c": 10.718}, "sites": [["Ba", "2g", 0, 0.5, 0.2468], ["Rh", "1a", 0, 0, 0], ["Rh", "2g", 0, 0.5, 0.6167], ["Ag", "1b", 0.5, 0.5, 0], ["Bi", "1c", 0.5, 0.5, 0.5], ["Bi", "1d", 0, 0, 0.5], ["Bi", "2g", 0, 0.5, 0.8682]], "relaxed_in": "r²SCAN+rVV10", "before_relaxation": {"source": "a calculated one from the Alexandria database", "space_group": "P-4m2", "cell": {"a": 4.916, "c": 11}, "sites": [["Ba", "2g", 0, 0.5, 0.2463], ["Rh", "1a", 0, 0, 0], ["Rh", "2g", 0, 0.5, 0.6191], ["Ag", "1b", 0.5, 0.5, 0], ["Bi", "1c", 0.5, 0.5, 0.5], ["Bi", "1d", 0, 0, 0.5], ["Bi", "2g", 0, 0.5, 0.8678]]}}, "values": {"formation_energy_eV_per_atom": -0.488, "energy_above_hull_meV_per_atom": 60, "cohesive_energy_eV_per_atom": 4.02, "band_gap_eV": 0.0, "states_at_fermi_level_per_eV_per_atom": 0.63, "unenhanced_sommerfeld_coefficient_mJ_per_K2_per_mol_of_atoms": 1.5, "density_g_per_cm3": 9.94, "volume_Å3_per_atom": 25.52, "magnetic_order": "none", "formation_energy_with_spin_orbit_eV_per_atom": -0.45, "band_gap_with_spin_orbit_eV": 0.0, "states_at_fermi_level_with_spin_orbit_per_eV_per_atom": 0.65, "dimensions_of_bonding": 3, "is_polar": false, "nearest_neighbours_Å": {"Rh–Bi": 2.7, "Ag–Bi": 2.82, "Ba–Rh": 3.6}, "neighbours": {"Ba": "7 Rh (2 at 3.60, 4 at 3.75 and 1 at 3.96 Å), 2 Ag at 3.60 Å and 8 Bi (4 at 3.65 and 4 at 3.66 Å) [1 more Bi at 4.06 Å]", "Rh1": "4 Bi at 2.82 Å, 4 Ag at 3.45 Å and 4 Ba at 3.60 Å", "Rh2": "5 Bi (1 at 2.70 and 4 at 2.74 Å) and 5 Ba (4 at 3.75 and 1 at 3.96 Å)", "Ag": "4 Bi at 2.82 Å, 4 Rh at 3.45 Å and 4 Ba at 3.60 Å", "Bi1 and Bi2": "4 Rh at 2.74 Å, 4 Bi at 3.45 Å and 4 Ba at 3.65 Å", "Bi3": "3 Rh (1 at 2.70 and 2 at 2.82 Å), 2 Ag at 2.82 Å and 4 Ba at 3.66 Å [1 more Ba at 4.06 Å]"}, "lowest_mixture_of_other_formulas": [{"formula": "BaRhBi2", "space_group": "Cmcm", "share_of_atoms": 0.4, "formation_energy_eV_per_atom": -0.675, "structure_is_from": "Alexandria"}, {"formula": "BaAgBi", "space_group": "P6_3/mmc", "share_of_atoms": 0.3, "formation_energy_eV_per_atom": -0.791, "structure_is_from": "the Materials Project"}, {"formula": "RhBi", "space_group": "P6_3/mmc", "share_of_atoms": 0.2, "formation_energy_eV_per_atom": -0.202, "structure_is_from": "the Materials Project"}, {"formula": "Rh", "share_of_atoms": 0.1}], "energy_above_that_mixture_meV_per_atom": 60}, "notes_on_the_results": {"notes": ["No lower state came from starting with parallel or opposed spins."], "on_the_method": {"known_error": "On compounds with a large volume per atom in our tests, it missed measured formation enthalpies by 0.06 eV per atom and volumes by 1.7% on average. Its competing phases and elements may have used any of our builds. Put on one zero, their energies agreed within 0.13 meV per atom in nine of ten, but about one magnetic run in fifty ended in another state."}}, "run_times": {"relaxation_and_ground_state": ["The learned potential PET-MAD, first guess at the structure, which DFT may not use (10 atoms): 13 s on 4 vCPUs (AMD EPYC).", "r²SCAN+rVV10 single point, 7 runs (10 atoms): from 13 s (128 k-points, light settings) to 53 s (384 k-points) on 4 vCPUs (AMD EPYC), summing to 3.2 min.", "r²SCAN+rVV10 single point, 3 runs (20 atoms, spin-polarised, light settings): from 20 s to 35 s (both of those: 64 k-points) on 16 vCPUs (AMD EPYC), summing to 76 s.", "r²SCAN+rVV10 relaxation (10 atoms, 144 k-points, 5 steps): 11 s on 16 vCPUs (AMD EPYC).", "r²SCAN+rVV10 single point with band energies (10 atoms, 192 k-points, bands at 101 k-points): 15 s on 16 vCPUs (AMD EPYC).", "r²SCAN+rVV10 single point with density of states (10 atoms, 72 k-points, 576-point k-mesh for the density of states): 13 s on 16 vCPUs (AMD EPYC).", "r²SCAN+rVV10+SOC single point with density of states (10 atoms, 72 k-points, 576-point k-mesh for the density of states): 44 s on 16 vCPUs (AMD EPYC).", "Together these used 56 vCPU-minutes."]}}